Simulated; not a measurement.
{"formula": "LuNbO4", "space_group": "C2/c", "property": "dielectric response", "method": {"name": "r²SCAN perturbation theory, at 0 K", "program": "dft", "known_error": "In our tests against measurements, in r²SCAN, electronic permittivities under 5, in transition metals' compounds, were typically 10% off (4 crystals), and static ones from 20 to 40 were 16% off (20, mostly measured at room temperature)."}, "notes": ["The indices and the reflectance, at normal incidence, hold well below the gap and above the vibrations, and the polarisability is by Clausius and Mossotti's relation. A single permittivity is a mean over directions, and the single index and the reflectance follow from the mean electronic permittivity. The principal indices are listed lowest first, and the birefringence is their spread.", "Tensors have x along a and y in the plane of a and b, and a Born tensor is that of the atom at its site's listed position, with a row for each direction of the field. An element's sites are numbered in the structure's order.", "The listed frequencies are harmonic, at Γ and transverse, with each degenerate set given once. Stability away from Γ wasn't calculated.", "The remaining notes are on the crystal's structure and ground state.", "In a wide-gap oxide of Ti, V, Nb, Ta, Mo or W, the gap in r²SCAN is typically 0 to 15% below the measured edge of absorption, by our tests."], "values": {"static_permittivity": 20.1, "electronic_permittivity": 4.62, "ionic_permittivity": 15.5, "refractive_index": 2.15, "principal_refractive_indices": [2.099, 2.127, 2.222], "birefringence": 0.123, "reflectance_below_the_gap": 0.133, "electronic_polarisability_Å3_per_formula_unit": 9.29, "static_permittivity_tensor": [[25.3, 0, -6.0], [0, 13.9, 0], [-6.0, 0, 21.0]], "electronic_permittivity_tensor": [[4.75, 0, -0.21], [0, 4.41, 0], [-0.21, 0, 4.71]], "born_charges_e": [{"site": "Lu", "mean": 4.22, "tensor": [[4.43, 0, -0.12], [0, 3.86, 0], [0.36, 0, 4.36]]}, {"site": "Nb", "mean": 5.53, "tensor": [[5.73, 0, -0.46], [0, 5.27, 0], [-1.04, 0, 5.58]]}, {"site": "O1", "mean": -2.43, "tensor": [[-3.31, 0.95, 0.32], [0.94, -2.43, -0.48], [0.38, -0.36, -1.54]]}, {"site": "O2", "mean": -2.44, "tensor": [[-1.77, 0.11, -0.03], [-0.02, -2.13, -0.66], [-0.04, -0.69, -3.43]]}], "infrared_active_frequencies_cm-1": [144, 153, 163, 182, 192, 236, 285, 341, 383, 452, 547, 584, 633, 659, 790], "permittivity_that_each_adds": [0.14, 6.25, 1.95, 0.49, 0.65, 1.92, 0.05, 0.67, 0.46, 0.55, 0.05, 1.05, 0.44, 0.77, 0.03], "other_optical_frequencies_cm-1": [114, 115, 122, 179, 195, 224, 237, 324, 339, 342, 388, 427, 444, 474, 675, 694, 713, 812], "highest_polar_longitudinal_frequency_cm-1": 842}, "measured": ["Measured: static permittivity 17.4 (ceramic, microwave frequency (GHz))."], "structure": {"cell": {"a": 7.015, "b": 10.833, "c": 5.054, "beta": 132.18}, "sites": [["Lu", "4e", 0, 0.1282, 0.25], ["Nb", "4e", 0, 0.6098, 0.25], ["O", "8f", 0.1652, 0.2881, 0.6631], ["O", "8f", 0.2498, 0.0324, 0.7931]], "relaxed_in": "r²SCAN", "starting_structure": "a calculated one from the Materials Project"}, "ground_state": {"method": "r²SCAN", "program": "dft", "energy_above_hull_meV_per_atom": 0, "magnetic_order": "none"}, "notes_on_the_results": {"notes": ["Of the 15.5 that the ions add to the mean permittivity, 6.25 comes from the vibration at 153 cm⁻¹ (kinetic energy 88% O), 1.95 from that at 163 cm⁻¹ (91% O) and 1.92 from that at 236 cm⁻¹ (90% O). The lowest vibration that adds 0.1 or more is at 144 cm⁻¹ (50% Nb, 39% Lu and 11% O), and adds 0.14. The polar vibrations' mean frequency, weighted by what each adds and taken over inverse squares, is 189 cm⁻¹.", "The lowest optical vibration's kinetic energy is 87% Lu and 11% Nb, and the highest one's 96% O.", "The structure's symmetry forbids piezoelectricity."]}, "run_times": {"this_property": ["r²SCAN DFPT Γ-point phonons, permittivity and Born charges with their ground state (12 atoms, 75 k-points, 144-point k-mesh for the field's response in a reduced basis): 5.7 min on 16 vCPUs (AMD EPYC)."]}}